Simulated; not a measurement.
{"formula": "RbCaCdBr5", "space_group": "C2/c", "property": "Bader charges", "method": {"name": "r²SCAN+rVV10, with Bader's analysis of the density", "program": "our DFT code", "known_error": "In our tests on over 100 crystals, our DFT code's and VASP's mean charges of an element differed by 0.01 e in the median, and by about 0.3 e at most, in perchlorates, where our DFT code's match a calculation with all the electrons."}, "notes": ["Sites are numbered by element in the order of the structure's list, and are given only where an element's atoms differ by 0.05 e or more.", "A Bader charge is not an oxidation state: in a salt it's usually smaller, and in an alloy it also counts how the atoms share the space.", "Our own script averages the atoms' charges, and gives any maximum of the density on a bond between two like atoms of a non-metal or metalloid to those atoms.", "The remaining notes are on the crystal's structure and ground state.", "The gap of a halide in r²SCAN+rVV10 is typically 25 to 35% too narrow, by our tests."], "values": {"mean_charges_e": {"Rb": 0.86, "Ca": 1.57, "Cd": 1.04, "Br": -0.69}, "charges_of_unlike_sites_e": {"Br1": -0.78, "Br2": -0.67, "Br3": -0.68}, "mean_basin_volumes_Å3": {"Rb": 29.8, "Ca": 13.8, "Cd": 21.4, "Br": 43.0}}, "structure": {"cell": {"a": 9.415, "b": 12.684, "c": 10.274, "beta": 111.97}, "sites": [["Rb", "4e", 0, 0.3491, 0.25], ["Ca", "4a", 0, 0, 0], ["Cd", "4e", 0, 0.6833, 0.25], ["Br", "4e", 0, 0.0842, 0.25], ["Br", "8f", 0.1235, 0.2074, 0.6066], ["Br", "8f", 0.1846, 0.4342, 0.9539]], "relaxed_in": "r²SCAN+rVV10", "starting_structure": "a calculated one from the Alexandria database"}, "ground_state": {"method": "r²SCAN+rVV10", "program": "our DFT code", "energy_above_hull_meV_per_atom": 54, "magnetic_order": "none"}, "run_times": {"this_property": ["Our DFT code, r²SCAN+rVV10 single point with Bader charges (16 atoms, 84 k-points): 26 s on 16 vCPUs (Intel Xeon)."]}}